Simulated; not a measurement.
{"formula": "La2Ni4SnGe3", "space_group": "P-4m2", "property": "Mössbauer parameters", "of": {"nucleus": "119Sn"}, "method": {"name": "r²SCAN", "program": "dft", "known_error": "In our tests its isomer shifts missed 27 measured ones by 0.12 mm/s on average, and its splittings were typically a quarter off, and too large for tin(II)."}, "notes": ["The parameters are for atoms at rest. Velocities are for the γ ray of 23.87 keV. The splitting has the sign of eQVzz, for the excited level's tabulated quadrupole moment Q of −132 mb (Stone, IAEA, INDC(NDS)-0833, 2021).", "The isomer shift is against CaSnO₃ or SnO₂, from the density at the nucleus by a straight line that is fitted to the measured shifts of 27 sites. How well it ranks similar crystals hasn't been tested.", "Spin–orbit coupling is left out, which can move the gradients at and beside Sn. In our tests it moved some heavy elements' by next to nothing, and Bi's in Bi₂Se₃ by over half."], "structure": {"cell": {"a": 4.247, "c": 9.886}, "sites": [["La", "2g", 0, 0.5, 0.2382], ["Ni", "1a", 0, 0, 0], ["Ni", "1b", 0.5, 0.5, 0], ["Ni", "2g", 0, 0.5, 0.637], ["Sn", "1c", 0.5, 0.5, 0.5], ["Ge", "1d", 0, 0, 0.5], ["Ge", "2g", 0, 0.5, 0.8808]], "relaxed_in": "r²SCAN", "starting_structure": "a calculated one from the Alexandria database"}, "values": {"sites": {"Sn": {"isomer_shift_mm_per_s": 1.73, "quadrupole_splitting_mm_per_s": 1.45, "Vzz_1e21_V_per_m2": -17.5, "asymmetry": 0, "Vzz_axis": "along c"}}}, "ground_state": {"method": "r²SCAN", "program": "dft", "energy_above_hull_meV_per_atom": 16, "magnetic_order": "none"}, "notes_on_the_results": {"notes": ["By Löwdin's projections, Sn's valence shell holds 1.35 s and 2.85 p electrons, of which the p orbital along the axis of Vzz holds 1.10 electrons, and the two across it 0.87 each on average. These counts move charge from anions to cations, so they compare only between sites with like neighbours, and to about 0.03 electron. In our tests such counts followed large changes of a gradient, but not always those of about 10%. In a few test crystals an s electron was worth about +3.6 mm/s of shift, and a p electron −0.4."]}, "run_times": {"this_property": ["r²SCAN single point with electric field gradients (10 atoms, 2,250 k-points): 48 s on 16 vCPUs (AMD EPYC).", "r²SCAN single point with electric field gradients (10 atoms, 1,024 k-points): 2.3 min on 4 vCPUs (Intel Xeon).", "r²SCAN single point (10 atoms, 486 k-points): 98 s on 4 vCPUs (Intel Xeon).", "Together these used 29 vCPU-minutes."]}}